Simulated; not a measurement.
{"formula": "Ce3Al", "space_group": "P6_3/mmc", "property": "relaxed structure and ground state", "method": {"name": "HSEsol", "program": "dft", "in_general": "The crystal is relaxed with density functional theory in a plane-wave PAW code, using HSEsol, a hybrid of PBEsol with a quarter of exact exchange at short range, with spin. DFT starts from a learned potential's guess (PET-MAD or PET-OMat) where that lies near the starting structure, and from the starting structure too where the guess goes far. A few collinear magnetic orders are tried wherever a moment survives, and the relaxation keeps the starting symmetry unless such an order lowers it. All this is at 0 K, for perfectly ordered crystals, without zero-point energy, spin–orbit coupling, a Hubbard U or long-range dispersion forces. Here r²SCAN relaxes each crystal first and searches its magnetic orders. HSEsol then relaxes it again on a coarser k-mesh, and its energy is corrected to the usual mesh by the change that r²SCAN shows between the two. In HSE06, where we tested it, that leaves an error of about 2 meV per atom in an insulator, and up to 20 in a metal. Where both functionals give a crystal no moments and a gap of over 0.15 eV, and r²SCAN shows that the coarser mesh displaces its structure, that is corrected in the same way.", "caveats": ["Elemental Ce has several states of the f electrons in HSEsol, and we haven't checked that the lowest is found. So a formation energy is less sure than usual.", "HSEsol keeps HSE06's screening length, which HSE06's authors chose partly by its agreement with 13 solids' measured band gaps."]}, "notes": ["Ce's 4f electrons are in the valence. Functionals often place such levels poorly, and we haven't tested HSEsol on them.", "HSEsol began from r²SCAN's result, and ran on a coarser k-mesh. Its energy is corrected to the usual mesh by the change that r²SCAN shows between the two, which in a metal leaves it uncertain by 5 to 20 meV per atom.", "Elemental Ce has several states of the f electrons in HSEsol, and we haven't checked that the lowest is found. So a formation energy is less sure than usual."], "values": {"volume_Å3_per_atom": 28.97, "density_g_per_cm3": 6.41, "formation_energy_eV_per_atom": -0.308, "band_gap_eV": 0.0, "magnetic_order": "ferromagnetic", "net_spin_moment_μB_per_formula_unit": 4.14, "largest_atomic_spin_moment_μB": 1.18}, "structure": {"cell": {"a": 7.056, "c": 5.376}, "sites": [["Ce", "6h", 0.8199, 0.6398, 0.25], ["Al", "2c", "1/3", "2/3", 0.25]], "relaxed_in": "HSEsol", "starting_structure": "a measured one from the Crystallography Open Database", "before_relaxation": {"space_group": "P6_3/mmc", "cell": {"a": 7.043, "c": 5.451}, "sites": [["Ce", "6h", 0.8238, 0.6476, 0.25], ["Al", "2c", "1/3", "2/3", 0.25]]}}, "measured": ["Measured at an unlisted temperature: a = 7.043 Å and c = 5.451 Å (Havinga, Journal of the Less-Common Metals 41, 241, 1975; COD 1540060). The relaxed volume is 1.0% smaller. In the measured cell, the relaxed fractional coordinates put every atom within 0.05 Å of its measured place."], "notes_on_the_results": {"notes": ["Relaxed Ce₃Al: space group P6_3/mmc, 8 atoms in the primitive cell, 28.97 Å³ per atom, 6.41 g/cm³", "Neighbours: Ce has 8 Ce (2 at 3.24, 4 at 3.47 and 2 at 3.81 Å) and 4 Al (2 at 3.28 and 2 at 3.53 Å) [anticuboctahedron]. Al has 12 Ce (6 at 3.28 and 6 at 3.53 Å) [anticuboctahedron].", "DFT ends in this structure both from the starting structure and from a learned potential's guess. Those two relaxations were in r²SCAN, from whose result HSEsol went on.", "Formation energy: −0.308 eV per atom, from fcc Ce (space group Fm-3m, ferromagnetic in the lowest state that our search found in HSEsol) and fcc Al (space group Fm-3m).", "Magnetism: ferromagnetic, with a net moment of 4.14 μB per formula unit (μ₀M = 0.417 T). The moments within atomic spheres, whose radii are about 0.4 of each atom's shortest bond and so grow with it, are Ce 1.18 μB. r²SCAN searched the magnetic orders from 15 collinear starts, and its best with opposed spins was then relaxed in HSEsol too. In HSEsol that lies 34 meV per Ce above parallel spins, give or take 27 on these k-meshes. In r²SCAN itself, the best order with opposed spins lies 1.1 meV per Ce below parallel spins.", "The d or f electrons can settle in several states. Started with a U on them, they end 92 meV per atom lower than from the usual start, before HSEsol moves any atom, and that state is given. The U itself isn't in the result.", "r²SCAN had relaxed the crystal to 26.43 Å³ per atom.", "Band gap (HSEsol): none, so it is a metal."]}, "run_times": {"this_calculation": ["r²SCAN single point, 26 runs: from 10 s (8 atoms, 189 k-points, light settings) to 7.0 min (16 atoms, 126 k-points, spin-polarised, light settings) on 4 vCPUs, summing to 57 min.", "r²SCAN single point, 2 runs (16 atoms, spin-polarised): 52 s (144 k-points, light settings) and 62 s (240 k-points) on 16 vCPUs (AMD EPYC).", "r²SCAN relaxation (8 atoms, 252 k-points, spin-polarised, 7 steps): 2.9 min on 16 vCPUs (Intel Xeon).", "r²SCAN relaxation, 3 runs (spin-polarised): from 61 s (8 atoms, 80 k-points, 5 steps) to 6.3 min (16 atoms, 144 k-points, 6 steps) on 4 vCPUs, summing to 9.1 min.", "HSEsol single point, 4 runs (spin-polarised): from 1.9 min (8 atoms, 96 k-points) to 67 min (16 atoms, 48 k-points) on 16 vCPUs (AMD EPYC), summing to 95 min.", "PBEsol+U single point, with its SCF unconverged, 2 runs (16 atoms, 9 k-points, spin-polarised): 63 to 80 s each on 4 vCPUs (AMD EPYC).", "PBEsol+U single point, 4 runs (spin-polarised): from 6 s (8 atoms, 3×3×3 k-mesh) to 3.8 min (16 atoms, 9 k-points) on 4 vCPUs (AMD EPYC), summing to 4.2 min.", "PBEsol+U search for the lowest filling of the orbitals, 2 runs (spin-polarised, light settings): 20 s (8 atoms, 3×3×3 k-mesh) and 1.8 min (16 atoms, 9 k-points) on 4 vCPUs (AMD EPYC).", "HSEsol relaxation, 2 runs (spin-polarised): 4.1 min (8 atoms, 96 k-points, 4 steps) and 71 min (16 atoms, 48 k-points, 5 steps) on 16 vCPUs (AMD EPYC).", "Together these used 52 vCPU-hours."]}}